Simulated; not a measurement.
{"material": "amorphous Hf₇₆Sc₁₄Ta₁₀ oxide", "family": "amorphous high-κ oxides", "design": {"base": "Hf", "second": "Sc", "second_percent": 14, "third": "Ta", "third_percent": 10, "fourth": null, "fourth_percent": 0, "nitrogen": 0}, "nominal_atomic_percent": {"Hf": 25.5, "O": 66.44, "Sc": 4.7, "Ta": 3.36}, "method": "One cell of this glass, which learned potentials quenched from the melt and DFT then relaxed. One cell's values scatter about the glass's. Springs kept the hot anions from pairing. So fast a quench leaves more disorder than a real glass has, and the composition may really crystallise or unmix. VASP then calculated the cells in r²SCAN+rVV10 at one k-point, without spin. A cell counts as relaxed if no force is over 0.15 eV/Å. A learned potential proposes how the ions follow a strain or a field, and directions in which it slides are pinned. That can leave one cell's modulus a fifth too high. The moduli are Voigt's averages, an upper bound. Neighbours are counted within 1.32 times the cation's usual distance to its three nearest anions, and their means are over the cations. The mean bond length averages each kind of bond's median. The formation energy is from the elements' crystals and molecules, whose runs had their own cutoff and k-meshes, with no correction. The electrons' responses are plain r²SCAN's. The spectrum is of independent electrons on a finer mesh, with the empty bands raised by HSE06's shift. Tauc's line is fitted where α is 30,000 to 200,000 per cm, and no gap is given where it ends well below the cells' lowest transitions. The index is at 633 nm, from ε∞ in a finite field, with that spectrum's dispersion.", "check_against_measurements": {"summary": "Against measurements on dense films and bulk glasses of oxides and oxynitrides, this method's mean error, and its root-mean-square error in a change, were: density 1% low and 5% (45 cases); Young's modulus 18% low and 21% (29 cases); index 1% high and 3% (34 cases); dielectric constant κ 3% low and 37% (76 cases); Tauc gap 13% low and 23% (31 cases, and 1 with no value). Over amorphous materials of all sorts, they were 1% high and 2% for 50 bond lengths, and 1% high and 13% for 53 coordination numbers. No formation energy or thermal conductivity was compared.", "properties": {"density": {"bar": "met", "least_change_taken_as_resolved": "12%"}, "Young's modulus": {"bar": "missed, with an error in a change of 21% (23% among films), against a bar of 11% and 64% for predicting no change", "least_change_taken_as_resolved": "26%"}, "refractive index": {"bar": "missed, with an error in a change of 4.1% among films, against a bar of 3.5% and 19% for predicting no change", "least_change_taken_as_resolved": "7%"}, "dielectric constant κ": {"bar": "missed, with an error in a change of 37% (45% among films), against a bar of 15% and 90% for predicting no change", "least_change_taken_as_resolved": "57%"}, "Tauc gap": {"bar": "missed, with an error in a change of 23%, against a bar of 9% and 39% for predicting no change", "least_change_taken_as_resolved": "26%"}, "mean bond length": {"bar": "missed, with an error in a change of 2.7% among films, against a bar of 2% and 22% for predicting no change", "least_change_taken_as_resolved": "4%"}, "mean coordination number": {"bar": "missed, with an error in a change of 13% (15% among films), against a bar of 10% and 69% for predicting no change", "least_change_taken_as_resolved": "17%"}}}, "atoms_in_the_cell": {"Hf": 26, "O": 67, "Sc": 5, "Ta": 3}, "density_g_per_cm3": 8.782, "youngs_modulus_gpa": 149.147, "mean_coordination": 6.324, "mean_bond_length_angstrom": 2.089, "formation_energy_ev_per_atom": -3.682, "static_dielectric_constant": 18.631, "refractive_index": 2.112, "tauc_gap_ev": 5.181, "bulk_modulus_gpa": 129.856, "shear_modulus_gpa": 56.988, "electronic_dielectric_constant": 4.322, "hse06_gap_between_levels_at_gamma_ev": 4.851, "failures": [], "structure_from_the_learned_potential": {"cubic_cell_side_angstrom": 10.739, "positions_angstrom": {"Hf": [[5.262, 9.794, 4.127], [6.169, 1.381, 1.722], [4.145, 3.553, 6.877], [1.245, 9.192, 0.982], [6.405, 1.165, 6.301], [4.946, 3.871, 3.632], [8.46, 8.592, 5.155], [2.875, 0.818, 2.553], [1.229, 9.001, 7.991], [3.184, 6.95, 6.308], [0.24, 3.737, 2.099], [8.593, 10.599, 8.285], [9.833, 5.614, 4.659], [8.024, 4.062, 1.421], [0.181, 6.352, 0.049], [2.403, 6.447, 2.674], [0.965, 5.269, 7.904], [2.875, 3.996, 0.302], [8.216, 8.985, 1.03], [8.762, 1.069, 3.884], [5.932, 6.008, 10.609], [9.354, 0.979, 0.55], [6.299, 2.966, 9.325], [5.304, 8.215, 8.396], [8.597, 7.464, 8.627], [3.741, 0.754, 9.553]], "O": [[6.417, 7.912, 0.928], [0.025, 2.385, 10.647], [4.787, 9.825, 9.634], [4.92, 7.968, 3.022], [0.972, 4.93, 3.643], [4.883, 10.59, 6.087], [9.841, 4.73, 0.692], [8.608, 4.554, 6.151], [1.285, 10.24, 2.714], [9.88, 8.981, 7.937], [7.303, 4.52, 10.249], [9.24, 4.538, 3.089], [5.146, 6.905, 6.771], [0.552, 7.426, 1.855], [1.358, 9.874, 6.094], [3.331, 10.196, 4.133], [5.178, 1.753, 10.67], [8.282, 7.182, 6.695], [3.838, 5.014, 2.208], [10.338, 0.287, 9.544], [2.02, 0.235, 8.447], [8.127, 2.108, 5.56], [3.472, 4.364, 4.974], [6.653, 0.564, 4.176], [5.308, 2.702, 5.399], [1.082, 8.204, 9.911], [5.785, 5.588, 4.347], [4.462, 2.169, 2.592], [10.139, 6.127, 8.844], [9.674, 2.106, 2.284], [6.804, 3.052, 2.751], [10.7, 3.431, 8.179], [1.255, 7.134, 7.109], [7.995, 6.458, 4.437], [2.98, 5.204, 7.338], [2.418, 7.388, 4.468], [1.992, 2.671, 1.738], [5.965, 4.172, 7.647], [4.756, 1.872, 8.044], [4.702, 4.381, 10.273], [10.471, 2.424, 4.788], [6.44, 8.354, 4.911], [7.926, 0.276, 2.07], [5.008, 10.443, 2.069], [10.292, 7.591, 4.74], [2.274, 1.66, 4.274], [7.38, 1.607, 8.183], [7.199, 9.034, 8.465], [7.671, 2.268, 0.356], [0.319, 4.559, 6.054], [7.993, 10.45, 10.327], [9.069, 7.509, 10.715], [3.323, 8.523, 7.579], [2.448, 2.469, 9.684], [2.74, 10.665, 0.536], [6.737, 6.639, 8.891], [1.719, 5.154, 9.733], [2.393, 2.455, 6.721], [4.501, 7.293, 9.996], [10.067, 1.267, 7.369], [2.902, 7.983, 1.451], [8.0, 8.385, 2.96], [10.06, 9.875, 1.137], [7.852, 10.315, 6.36], [9.678, 10.153, 4.376], [1.51, 5.204, 1.26], [6.737, 5.598, 1.81]], "Sc": [[6.851, 5.77, 6.235], [1.705, 3.386, 4.97], [4.559, 8.832, 0.78], [0.868, 9.115, 4.345], [2.836, 0.503, 5.889]], "Ta": [[9.68, 2.945, 6.402], [0.671, 1.789, 8.963], [6.548, 7.036, 3.174]]}}, "structure_relaxed_by_dft": {"cubic_cell_side_angstrom": 10.701, "positions_angstrom": {"Hf": [[5.218, 9.746, 4.137], [6.14, 1.363, 1.719], [4.143, 3.553, 6.874], [1.235, 9.17, 0.965], [6.378, 1.164, 6.283], [4.947, 3.849, 3.623], [8.437, 8.574, 5.136], [2.861, 0.817, 2.557], [1.218, 8.958, 7.95], [3.167, 6.909, 6.28], [0.232, 3.745, 2.124], [8.568, 10.548, 8.237], [9.805, 5.624, 4.659], [8.008, 4.024, 1.425], [0.178, 6.326, 0.052], [2.394, 6.431, 2.675], [0.972, 5.234, 7.891], [2.867, 3.963, 0.334], [8.181, 8.966, 1.022], [8.71, 1.089, 3.842], [5.901, 5.958, 10.576], [9.331, 0.984, 0.515], [6.292, 2.936, 9.311], [5.284, 8.172, 8.36], [8.562, 7.414, 8.6], [3.739, 0.737, 9.512]], "O": [[6.396, 7.86, 0.953], [0.026, 2.392, 10.584], [4.791, 9.776, 9.602], [4.869, 7.921, 3.024], [0.982, 4.951, 3.652], [4.864, 10.531, 6.087], [9.801, 4.719, 0.703], [8.57, 4.541, 6.124], [1.259, 10.25, 2.684], [9.837, 8.928, 7.895], [7.289, 4.495, 10.209], [9.206, 4.537, 3.099], [5.129, 6.872, 6.726], [0.551, 7.409, 1.864], [1.322, 9.852, 6.079], [3.273, 10.139, 4.146], [5.16, 1.726, 10.632], [8.258, 7.146, 6.661], [3.829, 4.989, 2.186], [10.341, 0.262, 9.484], [2.047, 0.224, 8.385], [8.092, 2.1, 5.528], [3.477, 4.405, 4.982], [6.612, 0.555, 4.153], [5.26, 2.678, 5.367], [1.071, 8.173, 9.872], [5.795, 5.554, 4.317], [4.431, 2.193, 2.533], [10.109, 6.096, 8.812], [9.581, 2.151, 2.234], [6.794, 3.015, 2.767], [10.634, 3.42, 8.146], [1.247, 7.098, 7.083], [7.983, 6.458, 4.403], [2.978, 5.184, 7.344], [2.396, 7.381, 4.458], [1.957, 2.642, 1.763], [5.96, 4.156, 7.609], [4.751, 1.861, 8.008], [4.686, 4.332, 10.22], [10.444, 2.434, 4.723], [6.418, 8.318, 4.885], [7.894, 0.262, 2.042], [4.965, 10.405, 2.091], [10.267, 7.595, 4.745], [2.326, 1.679, 4.3], [7.371, 1.602, 8.143], [7.172, 8.991, 8.431], [7.625, 2.247, 0.34], [0.321, 4.542, 6.037], [7.971, 10.421, 10.267], [9.037, 7.477, 10.682], [3.309, 8.491, 7.547], [2.455, 2.44, 9.673], [2.748, 10.617, 0.527], [6.701, 6.603, 8.857], [1.716, 5.104, 9.718], [2.347, 2.48, 6.753], [4.474, 7.253, 9.972], [10.038, 1.253, 7.32], [2.88, 7.963, 1.441], [7.983, 8.37, 2.947], [10.02, 9.849, 1.117], [7.801, 10.273, 6.33], [9.634, 10.149, 4.345], [1.5, 5.184, 1.273], [6.714, 5.551, 1.804]], "Sc": [[6.829, 5.75, 6.203], [1.72, 3.399, 4.963], [4.526, 8.798, 0.773], [0.879, 9.103, 4.316], [2.822, 0.496, 5.911]], "Ta": [[9.648, 2.936, 6.358], [0.689, 1.788, 8.9], [6.528, 7.02, 3.143]]}}, "run_times": ["melt and quench on the learned potential PET-MAD-S 1.6 (with VASP's single points, to correct its pressure), 6 runs (98 to 101 atoms): 8,117 to 9,572 s each on 4 vCPUs (AMD EPYC).", "r²SCAN+rVV10 relaxation in VASP, 6 runs (98 to 101 atoms): 520 to 2,712 s each on 16 vCPUs (AMD EPYC, Intel Xeon).", "r²SCAN response to a field in VASP, 4 runs (98 to 101 atoms): 1,311 to 2,227 s each on 16 vCPUs (AMD EPYC, Intel Xeon).", "r²SCAN+rVV10 force constants in VASP, 4 runs (98 to 101 atoms): 949 to 1,252 s each on 16 vCPUs (AMD EPYC, Intel Xeon).", "r²SCAN+rVV10 elastic constants in VASP, 6 runs (98 to 101 atoms): 1,025 to 3,002 s each on 16 vCPUs (AMD EPYC, Intel Xeon).", "HSE06 levels in VASP, 4 runs (98 to 101 atoms): 220 to 345 s each on 16 vCPUs (AMD EPYC, Intel Xeon).", "r²SCAN optical spectrum in VASP, 4 runs (98 to 101 atoms): 717 to 2,158 s each on 16 vCPUs (AMD EPYC)."]}